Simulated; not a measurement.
{"subject": "In₂O₃ with Sc on 1.56% of the In sites (4.8×10²⁰ cm⁻³)", "series": ["Dopants on 1.56% of the In sites of In₂O₃ (4.8×10²⁰ cm⁻³)", "Sc on In in In₂O₃"], "host": {"name": "In₂O₃", "space_group": "Ia-3", "conventional_vectors_ang": {"a": [0.0, 0.0, -10.157], "b": [0.0, 10.157, 0.0], "c": [10.157, 0.0, 0.0]}, "about": "Its lattice was relaxed beforehand in our DFT code, with r²SCAN.", "conduction_edge_at": "Γ", "valence_edge_at": "0.19 of the way from Γ to H"}, "cell": {"about": "One neutral dopant in a periodic cell with the undoped lattice, so the dopants form an ordered array, all of them substitutional, with no pairs, clusters or compensating defects. It doesn't show whether so much can be dissolved, or how much of it would be active in a real sample. In particular, one neutral dopant can't form a negative DX centre by taking another's electron.", "formula": "In63O96Sc", "nearest_dopants_apart_ang": 14.4, "vectors_ang": [[0.0, 10.157, 10.157], [10.157, 0.0, 10.157], [10.157, 10.157, 0.0]]}, "structure": {"method": "r²SCAN in VASP 6.6.1 (our patched build), on a k-mesh of 3×3×3, through Γ, with our own optimiser. PBEsol first relaxed 12 starts with no symmetry in a cell of 80 atoms: the dopant on each of the 2 distinct sites, and on the best one or two, with its neighbours moved out or in, with a bond broken in either of two ways, and shaken. r²SCAN then relaxed the lowest few there, each with the symmetry that it nearly had, and the best once more with no symmetry and a bond stretched. The lowest, and up to three others that might be lower at this concentration, were then relaxed in this cell. A form with less symmetry is taken only if it's lower by about 0.03 eV. In r²SCAN, a dopant whose valence differs from the replaced atom's began with a moment, and unless one is given lost it, or was lower without it. A hybrid's own relaxation, which wasn't run, might trap a carrier that this leaves free.", "site": "In 24d, beside 6 O", "point_group": "2", "keeps_the_site's_symmetry": true, "dopant's_move_ang": 0.0, "bonds_ang": ["O 2.095", "O 2.095", "O 2.144", "O 2.144", "O 2.205", "O 2.205"], "the_replaced_atom's_bonds_ang": ["O 2.135", "O 2.135", "O 2.205", "O 2.205", "O 2.228", "O 2.228"], "atoms_near_the_dopant_ang": ["Sc 0.000 0.000 0.000", "O -1.522 -0.941 -1.090", "O -1.522 0.940 1.090", "O 0.734 1.312 -1.530", "O 0.734 -1.312 1.529", "O 1.210 -1.411 -1.186", "O 1.210 1.411 1.186", "In 2.186 0.001 2.532", "In 2.186 -0.001 -2.531", "In -0.341 -2.188 -2.532", "In -0.341 2.188 2.532", "In 2.188 -2.536 0.335", "In 2.188 2.536 -0.335", "O 3.528 0.970 -1.114", "O 3.528 -0.970 1.114", "In -2.877 0.000 -2.531", "In -2.877 0.000 2.531", "In -0.344 2.872 -2.532", "In -0.344 -2.872 2.532", "In -2.878 -2.529 -0.346", "In -2.878 2.529 0.346", "O -1.459 -1.341 3.510", "O -1.459 1.341 -3.510", "O 0.852 -0.965 -3.960", "O 0.852 0.965 3.960"], "other_forms": [{"energy_over_it_eV": 0.05, "site": "In 8b, beside 6 O", "point_group": "-3", "keeps_the_site's_symmetry": true, "dopant's_move_ang": 0.0, "bonds_ang": ["O 2.142", "O 2.142", "O 2.142", "O 2.142", "O 2.142", "O 2.142"]}], "notes": ["Another site or form lies close, and the other methods might prefer it."]}, "lattice_strain": {"method": "r²SCAN in VASP 6.6.1 (our patched build): the doped cell's stress, less the undoped cell's and corrected for the plane waves' cutoff and the forces left on its atoms, over the host's stiffness. This is the strain that would free the cell, to first order, averaged over the dopant's orientations. It includes the free carriers' own effect. The bands below are at the undoped lattice, and the gap's further change is the undoped host's under this strain, in r²SCAN.", "known_error": "Against measured lattices, for 17 dopants in Si, Ge, diamond, GaAs, GaSb and two oxides, the median error in the strain over the dopants' density was 0.25 Å³, or 9%, with every sign right, which passed our check. In those oxides, Nb's in SrTiO₃ was 1% too large, and Sn's in In₂O₃ 37% too small. It has no layered host.", "mean_linear_strain_percent": -0.04, "linear_strain_over_the_dopants'_density_ang3": -0.84, "gap's_further_change_eV": 0.007}, "bands": {"method": "Each method is a self-consistent run in VASP 6.6.1 (our patched build) on the structure above, with a Gaussian smearing of 0.08 eV and no spin–orbit coupling. Our own script unfolds its orbitals by projecting them on the host's Bloch states. A doped cell's band edge is where most of the weight of the host's edge state has gone, so the dopant's own states may lie in the gap beyond it. Where the dopant splits degenerate states, an edge or valley is the mean of those that fold onto one k-point of the cell. Changes are from the same cell with no dopant, and an edge's own shift is against the mean potential at the cores of the host's atoms beyond the dopant's neighbours. A share on an atom is that of the weight within all the atoms' spheres. Carriers count as free where over half of their orbital (or 35%, if that gives a whole number of them) lies on the host's few states nearest the edge, or nearly all on its nearest dozen, and the edge itself holds some. Two filled orbitals that share one such state evenly count as one. The plane waves reach 430 eV, with the PAW files In_d_GW, O_GW and Sc_sv. The array folds host states near the conduction edge onto each other, and the dopant's self-consistent potential mixes them. The scattering potential is the root-mean-square matrix element between those that first become nearly level, about 0.99 eV from the edge and 0.54 Å⁻¹ apart, times the cell's volume. Where a second band is nearly level at the same wavevector, the mean includes the element with it too, which may be zero by symmetry. In the Born approximation the rate of scattering between them goes as its square. It isn't a mobility, and says nothing of scattering between other states. It's left out where the dopant mixes them strongly with further levels.", "known_error": "For 11 isovalent dopants in tetrahedral hosts and In₂O₃, HSE06's change of gap, with the lattice free, always had the measured sign, and a median error of 0.02 eV, or 18% (15 to 34% in the meta-GGAs). It missed our check on the differences between one host's dopants. In our tests on F in ZnO and Al in Si, a cutoff of 620 eV with finer grids moved the meta-GGAs' change of gap, Fermi level and mass by at most 1%. For Al in 54 atoms of Si, a finer k-mesh moved HSE06's by 3%, 1% and under 1%. The array's shape matters. For 147 dopants in two shapes of cell, scaled to one concentration, r²SCAN's change of gap differed by a median of 0.012 eV (28% of it), and for one in ten by over 0.04 eV, or more than its own size. ", "r²SCAN, a meta-GGA": {"k_mesh": "3×3×3, through Γ", "spin": "It was run without spin.", "outcome": "It gives no free carriers.", "undoped_gap_eV": 1.647, "gap_change_eV": 0.048, "conduction_edge": {"shift_eV": 0.047, "weight_kept_percent": 99, "on_the_dopant_percent": 0.3}, "valence_edge": {"shift_eV": -0.001, "weight_kept_percent": 98, "on_the_dopant_percent": 0.0}, "gap_between_the_cell's_filled_and_empty_bands_at_the_k_points_run_eV": 1.687, "conduction_band_at_the_level_that_one_electron_for_each_dopant_would_reach": {"slope_over_the_undoped_band's": 0.99, "with_only_the_seven_nearest_put_down_to_the_array": 0.99, "with_the_array's_own_slowing": 0.98, "weight_kept_percent": 99, "on_the_dopant_percent": 0.2, "on_the_replaced_atom_when_undoped_percent": 0.9}, "scattering_potential_for_electrons_eV_ang3": 67.0}, "TASK, a meta-GGA made for band gaps": {"k_mesh": "3×3×3, through Γ", "spin": "It was run without spin.", "outcome": "It gives no free carriers.", "undoped_gap_eV": 2.666, "gap_change_eV": 0.047, "conduction_edge": {"shift_eV": 0.046, "weight_kept_percent": 99, "on_the_dopant_percent": 0.2}, "valence_edge": {"shift_eV": -0.001, "weight_kept_percent": 98, "on_the_dopant_percent": 0.0}, "gap_between_the_cell's_filled_and_empty_bands_at_the_k_points_run_eV": 2.705, "conduction_band_at_the_level_that_one_electron_for_each_dopant_would_reach": {"slope_over_the_undoped_band's": 0.99, "with_only_the_seven_nearest_put_down_to_the_array": 0.99, "with_the_array's_own_slowing": 0.98, "weight_kept_percent": 99, "on_the_dopant_percent": 0.2, "on_the_replaced_atom_when_undoped_percent": 0.9}, "scattering_potential_for_electrons_eV_ang3": 76.0}, "LAK, a meta-GGA made for gaps and bonding": {"k_mesh": "3×3×3, through Γ", "spin": "It was run without spin.", "outcome": "It gives no free carriers.", "undoped_gap_eV": 1.917, "gap_change_eV": 0.045, "conduction_edge": {"shift_eV": 0.044, "weight_kept_percent": 99, "on_the_dopant_percent": 0.3}, "valence_edge": {"shift_eV": 0.0, "weight_kept_percent": 98, "on_the_dopant_percent": 0.0}, "gap_between_the_cell's_filled_and_empty_bands_at_the_k_points_run_eV": 1.955, "conduction_band_at_the_level_that_one_electron_for_each_dopant_would_reach": {"slope_over_the_undoped_band's": 0.99, "with_only_the_seven_nearest_put_down_to_the_array": 0.99, "with_the_array's_own_slowing": 0.98, "weight_kept_percent": 99, "on_the_dopant_percent": 0.2, "on_the_replaced_atom_when_undoped_percent": 0.9}, "scattering_potential_for_electrons_eV_ang3": 66.0}, "no_result": {"HSE06": "It wasn't run in this cell."}, "agreement": "The methods agree on the number of free carriers. At the undoped lattice the gap widens in r²SCAN, TASK and LAK."}, "run_times": ["PBEsol relaxation of a doped cell in VASP, 12 runs (80 atoms): 363 to 825 s each on 8 vCPUs (AMD EPYC, Intel Xeon).", "r²SCAN relaxation of a doped cell in VASP, 5 runs (80 to 160 atoms): 2,004 to 19,309 s each on 32 vCPUs (AMD EPYC, Intel Xeon).", "r²SCAN bands of the doped cell in VASP (160 atoms): 20,127 s on 32 vCPUs (Intel Xeon).", "r²SCAN bands of the undoped cell in VASP (160 atoms): 5,321 s on 32 vCPUs (Intel Xeon).", "TASK bands of the doped cell in VASP (160 atoms): 12,027 s on 32 vCPUs (AMD EPYC).", "TASK bands of the undoped cell in VASP (160 atoms): 5,901 s on 32 vCPUs (AMD EPYC).", "LAK bands of the doped cell in VASP (160 atoms): 9,738 s on 32 vCPUs (Intel Xeon).", "LAK bands of the undoped cell in VASP (160 atoms): 6,269 s on 32 vCPUs (AMD EPYC).", "r²SCAN stress of the doped cell in VASP (160 atoms): 16,926 s on 32 vCPUs (AMD EPYC).", "r²SCAN stress of the undoped cell in VASP (160 atoms): 5,708 s on 32 vCPUs (Intel Xeon)."]}